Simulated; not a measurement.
{"formula": "Cs2NaGa3F12", "space_group": "R-3m", "property": "refractive index and optical absorption", "method": {"name": "r²SCAN by independent particles, moved to HSE06's gap, without excitons, local fields, phonons or spin–orbit coupling", "program": "dft", "known_error": "In our tests on 54 crystals with direct gaps over 1.2 eV, it missed the refractive index measured below the gap by 3% on average, while Abbe numbers were about a quarter too high, and absorption near the edge was often only half the measured."}, "notes": ["The onsets rest on HSE06's gap, which is too narrow in such halides, and leave out excitons, which lower a real edge and so take back part of that error. In our tests on five, that gap lay from 1.5 eV under the measured edge of absorption to 0.3 above it.", "The remaining notes are on the crystal's structure and ground state.", "The gap of a halide in r²SCAN is typically 25 to 35% too narrow, by our tests."], "structure": {"cell": {"a": 7.329, "c": 18.196}, "sites": [["Cs", "6c", 0, 0, 0.3777], ["Na", "3a", 0, 0, 0], ["Ga", "9d", 0.5, 0, 0.5], ["F", "18h", 0.1278, 0.8722, 0.1758], ["F", "18h", 0.1514, 0.8486, 0.9333]], "relaxed_in": "r²SCAN", "starting_structure": "a calculated one from the Alexandria database"}, "values": {"refractive_index_at_long_wavelengths": 1.44, "electronic_permittivity": 2.08, "refractive_index_at_589_nm": 1.45, "birefringence_at_long_wavelengths": 0.008, "birefringence_at_589_nm": 0.008, "abbe_number": 96, "onset_of_direct_absorption_at_1_per_μm_eV": 8.29, "onset_above_band_gap_eV": 0.26, "onset_of_direct_absorption_at_10_per_μm_eV": 9.07, "direct_absorption_at_589_nm_per_μm": 0, "efficiency_of_an_ideal_solar_cell_0.5_μm_thick_by_direct_absorption_percent": 0.0}, "ground_state": {"method": "r²SCAN", "program": "dft", "energy_above_hull_meV_per_atom": 0, "magnetic_order": "none"}, "notes_on_the_results": {"notes": ["Every transition is moved up by 1.43 eV, which makes the least direct gap 8.10 eV, as in HSE06. The band gap in HSE06 is 8.03 eV, and without phonons nothing is absorbed between the two.", "The transition across r²SCAN's least direct gap, at Γ, is forbidden or nearly so: its Kane energy 2|p|²/m is under 0.01 eV. The first transition at that point whose mean Kane energy is 1 eV or more lies 0.17 eV higher.", "Some polarisation reaches 1 per μm at 8.27 eV, and at 8.66 eV all of them do, a spread of 0.38 eV. By axis, it is first reached at 8.27 eV across c and 8.66 eV along c.", "Up to 15 eV, the mean ε₂, smoothed by 0.1 eV, has peaks of 0.94 at 10.5 eV, 1.2 at 11.6 eV and 1.4 at 14.0 eV."]}, "run_times": {"this_property": ["HSE06 single point with band energies (18 atoms, 25 k-points, bands at 3 k-points): 26 s on 16 vCPUs (Intel Xeon).", "r²SCAN single point with independent-particle optics (18 atoms, 4×4×4 k-mesh, 142 bands, k·p interpolation between the k-points): 66 s on 4 vCPUs (Intel Xeon).", "r²SCAN single point with independent-particle optics (18 atoms, 4×4×4 k-mesh, 1 k-point for the optics, 44 empty bands): 20 s on 4 vCPUs (Intel Xeon).", "Together these used 13 vCPU-minutes."]}}